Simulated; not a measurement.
{"formula": "AgIn4Ga2", "space_group": "Cc", "property": "orbital make-up of the electronic states", "method": {"name": "r²SCAN, with Löwdin's projections of the states", "program": "our DFT code", "known_error": "In our tests on 61 crystals, our DFT code and VASP agreed within 0.05 eV on a centre and 1 point on a share nine times in ten, but another choice of orbitals often changes a share by 10 to 60% of itself, and typically moves a centre by 0.1 eV, or by 0.3 for an early metal's d and 0.7 for a metal's p."}, "notes": ["Our DFT code projects the states on free atoms' orbitals, made orthogonal by Löwdin's method, and our own script averages over energy, so counts and shares are approximate.", "A shell's centre is the mean energy of the middle 80% of its filled states, over all its element's atoms, and its marks are the means around their 10% and 90% points. Its count includes its share of the bonds, so a formally empty shell has one too.", "Energies are from the Fermi level, and states are counted down to −12 eV, or −17 for In 5s, In 5p, Ga 4s and Ga 4p. A shell may have gaps between its marks, so its centre is a mean and needn't be a level. Weight in a distant band can pull a mark far out, and the centre too.", "Densities of states are of both spins, and are converged to about 5%, except beside narrow peaks and in dips. Those at the Fermi level are averaged over about 0.1 eV, so beside a steep edge they take in its tail.", "The rest of the states lies in shells that aren't named, such as most elements' outer s, or in no orbital, as between the atoms. Most metals' empty p shells aren't projected on, so their neighbours' counts and shares take in part of that weight.", "These states are calculated without spin–orbit coupling, which would split In 5p."], "caution": "The crystal's structure or ground state is in some doubt; see the notes after the results.", "structure": {"cell": {"a": 8.815, "b": 15.285, "c": 6.562, "beta": 130.88}, "sites": [["Ag", "4a", 0, 0.1241, 0], ["In", "4a", 0.1025, 0.0444, 0.7238], ["In", "4a", 0.1195, 0.4431, 0.0982], ["In", "4a", 0.392, 0.2945, 0.779], ["In", "4a", 0.3489, 0.2221, 0.213], ["Ga", "4a", 0.2892, 0.123, 0.5452], ["Ga", "4a", 0.54, 0.1211, 0.0798]], "relaxed_in": "r²SCAN", "starting_structure": "a calculated one from the Alexandria database"}, "values": {"filled_shells": {"Ag 4d": {"electrons_per_atom": 9.7, "centre_eV": -5.61, "lower_mark_eV": -6.3, "upper_mark_eV": -4.7}, "In 5s": {"electrons_per_atom": 1.3, "centre_eV": -4.88, "lower_mark_eV": -8.4, "upper_mark_eV": -1.3}, "In 5p": {"electrons_per_atom": 1.7, "centre_eV": -3.31, "lower_mark_eV": -8.0, "upper_mark_eV": -0.5}, "Ga 4s": {"electrons_per_atom": 1.2, "centre_eV": -6.13, "lower_mark_eV": -9.4, "upper_mark_eV": -1.9}, "Ga 4p": {"electrons_per_atom": 2.1, "centre_eV": -3.43, "lower_mark_eV": -7.5, "upper_mark_eV": -0.6}}, "states_at_the_fermi_level_per_eV_per_atom": 0.36, "mean_states_per_eV_per_atom_in_ranges_from_the_fermi_level": {"−1.5 to 0 eV": 0.42, "−0.3 to 0 eV": 0.36, "0 to 0.3 eV": 0.36, "0 to 1.5 eV": 0.4}, "shares_at_the_fermi_level_percent": {"In 5p": 50, "Ga 4p": 23, "In 5s": 16, "Ga 4s": 5, "Ag 4d": 2, "the rest": 4}, "states_at_the_fermi_level_per_eV_per_atom_of_its_element": {"Ag 4d": 0.047, "In 5s": 0.099, "In 5p": 0.31, "Ga 4s": 0.062, "Ga 4p": 0.29}}, "ground_state": {"method": "r²SCAN", "program": "our DFT code", "energy_above_hull_meV_per_atom": 66, "magnetic_order": "none"}, "notes_on_the_results": {"notes": ["Within 1.5 eV of the Fermi level the density of states, per eV and atom and averaged over about 0.1 eV, is highest (0.48) at −0.90 eV. Within 1.5 eV of the Fermi level it is lowest (0.34) at +0.30 eV.", "The remaining notes are on the crystal's structure and ground state.", "The crystal's relaxation moved far from the starting structure."]}, "run_times": {"this_property": ["Our DFT code, r²SCAN single point with density of states (14 atoms, 6×6×6 k-mesh, 11×11×11 k-mesh for the density of states): 2.6 min on 16 vCPUs (AMD EPYC)."]}}